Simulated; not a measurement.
{"formula": "V5Mo4Al", "space_group": "P4/mmm", "property": "core-level shift in X-ray photoemission", "of": {"line": "Mo 3d", "reference": "molybdenum, in space group 229"}, "method": {"name": "r²SCAN without spin–orbit coupling, with a core electron lifted to the Fermi level on one atom in a supercell of 80 atoms, and the valence electrons relaxed (ΔSCF). Our own script subtracts the reference crystal's result", "program": "VASP 6.6.1", "known_error": "Our only tests on magnets were ten lines of Fe, Co, Ni, NiO, Co₃Sn₂S₂, CuBi₂O₄ and VN (to which r²SCAN gives moments), of which divalent Cu's lay 1.5 eV below the measured one, and the others from 0.7 below to 0.4 above, while in ionic oxides without moments most lines were about 1 eV too high."}, "notes": ["The sites of Mo are numbered as the structure lists them, and a value without a site is the mean over its atoms.", "A positive shift is a higher binding energy than the reference's. The initial-state part is from the level's depth in the ground state, and the screening part is positive where the hole is screened less well than in the reference. Satellites, vibrations and surfaces are left out.", "The level's depth is from the crystal's own cell, and the screening part from two runs of the supercell with the same settings, with the hole and without. There the hole's atom is a species of its own, and the others may have softer PAW files.", "The reference was calculated at its measured structure."], "caution": "The crystal's structure or ground state is in some doubt; see the notes after the results.", "values": {"binding_energy_from_the_fermi_level_eV": 227.0, "binding_energy_shift_eV": -0.9, "initial_state_part_eV": -0.9, "screening_part_eV": 0.0, "binding_energy_from_the_fermi_level_by_site_eV": {"Mo1": 226.95, "Mo2": 227.05}, "binding_energy_shift_by_site_eV": {"Mo1": -0.95, "Mo2": -0.85}, "initial_state_part_by_site_eV": {"Mo1": -0.93, "Mo2": -0.88}, "screening_part_by_site_eV": {"Mo1": -0.02, "Mo2": 0.02}, "counted_from": "the Fermi level", "reference_counted_from": "the Fermi level"}, "structure": {"cell": {"a": 3.094, "c": 15.016}, "sites": [["V", "1a", 0, 0, 0], ["V", "2g", 0, 0, 0.2008], ["V", "2g", 0, 0, 0.3965], ["Mo", "2h", 0.5, 0.5, 0.1014], ["Mo", "2h", 0.5, 0.5, 0.3047], ["Al", "1d", 0.5, 0.5, 0.5]], "relaxed_in": "r²SCAN", "starting_structure": "a calculated one from the Alexandria database"}, "ground_state": {"method": "r²SCAN", "program": "our DFT code", "energy_above_hull_meV_per_atom": 33, "magnetic_order": "antiferromagnetic"}, "notes_on_the_results": {"notes": ["The spins were started in the crystal's antiferromagnetic order. The reference, molybdenum, is calculated with no moments allowed, so any shift includes what the moments themselves do.", "The remaining notes are on the crystal's structure and ground state.", "DFT often gives a metal weak moments that the real one lacks, so this one's may not be real."]}, "run_times": {"this_property": ["VASP, r²SCAN ground state with its core levels, 2 runs: 26 s (1 atom, 24×24×24 k-mesh) and 13 min (10 atoms, 676 k-points, spin-polarised) on 16 vCPUs (AMD EPYC).", "VASP, r²SCAN ΔSCF core-level binding energy from a ground state and a core-hole run, 3 runs: from 4.3 min (27 atoms, 4×4×4 k-mesh) to 72 min (80 atoms, 18 k-points, spin-polarised) on 16 vCPUs (AMD EPYC), summing to 2.4 h.", "Together these used 41 vCPU-hours.", "Its runs, timed or not, include those on its reference."]}}